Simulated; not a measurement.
{"formula": "Cs2UBr6", "space_group": "Fm-3m", "property": "refractive index and optical absorption", "method": {"name": "r²SCAN+U by independent particles, moved to HSE06's gap, without excitons, local fields, phonons or spin–orbit coupling", "program": "dft", "known_error": "We have no test on magnets, and in our tests on 54 other crystals with direct gaps over 1.2 eV, it missed the refractive index measured below the gap by 3% on average."}, "notes": ["Spin–orbit coupling, which is left out, splits a partly filled f shell, and may change the gap and this spectrum markedly.", "The onsets share the error of HSE06's gap. We have no test on such magnets, and in our tests on four magnetic dioxides of actinides HSE06 missed the measured gap by 0.3 eV on average.", "The remaining notes are on the crystal's structure and ground state.", "The ground state's moments on uranium are the spins alone, without the orbital moments that spin–orbit coupling brings. The real moments on uranium, and their order, may be quite different, or they may vanish.", "In our tests on UO₂, CeO₂ and CeF₃, the gap in r²SCAN+U was about 1 to 3 eV too narrow (against the measured gaps in Chen and Kaltsoyannis, J. Phys. Chem. C 126, 11426, 2022; Lukens et al., Chemical Science, 2023; and Itoh et al., Journal of Luminescence, 2009).", "With spin–orbit coupling a gap in r²SCAN+U is usually too narrow, so it needn't be nearer the real one than the gap without.", "r²SCAN+U can choose the wrong magnetic order, or give one to a crystal that really has none.", "With a U, an order of the f orbitals can distort a crystal far more than it really does."], "caution": "Some of these results are doubtful; see the notes after them.", "values": {"refractive_index_at_long_wavelengths": 1.77, "electronic_permittivity": 3.14, "refractive_index_at_589_nm": 1.81, "abbe_number": 27, "onset_of_direct_absorption_at_1_per_μm_eV": 3.14, "onset_above_band_gap_eV": 0.13, "onset_of_direct_absorption_at_10_per_μm_eV": 5.15, "direct_absorption_at_589_nm_per_μm": 0, "efficiency_of_an_ideal_solar_cell_0.5_μm_thick_by_direct_absorption_percent": 0.9}, "structure": {"cell": {"a": 11.227}, "sites": [["Cs", "8c", 0.25, 0.25, 0.25], ["U", "4a", 0, 0, 0], ["Br", "24e", 0.2482, 0, 0]], "relaxed_in": "r²SCAN+U (U = 1 eV on uranium)", "starting_structure": "a calculated one from the Materials Project"}, "ground_state": {"method": "r²SCAN+U", "program": "dft", "energy_above_hull_meV_per_atom": 0, "magnetic_order": "ferromagnetic", "kind_of_order_is_decided_in_this_method": false}, "notes_on_the_results": {"notes": ["Every transition is moved up by 1.28 eV, which makes the least direct gap 3.10 eV, as in HSE06. The band gap in HSE06 is 3.01 eV, and without phonons nothing is absorbed between the two.", "The transition across r²SCAN+U's least direct gap, at L, is forbidden or nearly so: its Kane energy 2|p|²/m is under 0.01 eV. No transition at that point up to 3.0 eV higher has a mean Kane energy of 1 eV.", "Some polarisation reaches 1 per μm at 3.12 eV, but from 3.28 to 3.95 eV none does, and only at 3.99 eV do they all. In between, the strongest absorption falls back to 0.00 per μm, at 3.54 eV.", "Up to 10 eV, the mean ε₂, smoothed, has peaks of 1.9 at 5.4 eV, 3.5 at 7.2 eV and 4.2 at 9.0 eV.", "Sunlight (AM1.5G) offers 1.8 mA/cm² above the band gap of 3.01 eV, of which a film 500 nm thick on a mirror, with no reflection at its front, absorbs 0.4 by direct transitions. With only the radiative loss of a perfect absorber with that gap, a film's efficiency would be 0.9%.", "In a magnet one shift for all transitions is crude, and those within an ion's own shell, which colour many such crystals, are missing. Its magnetic order, with its orbitals, has less symmetry than the given structure, and so adds to any difference between polarisations. Domains, or warmth, would average that part out. With uranium, spin–orbit coupling could lower the edge by anything from almost nothing to about 1.2 eV, depending on which states form it. If p, d or f levels of uranium form a band edge, spin–orbit coupling mixes them, which can brighten a weak or forbidden transition, though not one that parity forbids, and can shrink the spread between polarisations. r²SCAN+U misplaces the f levels of uranium, so the transitions from or to them are unreliable.", "The order of its spins splits polarisations that the given structure makes alike, so the spread of the onsets is unsure, and the birefringence may owe something to that order.", "A weaker band lies below the main absorption, and the onset at 1 per μm may be either's.", "The remaining notes are on the crystal's structure and ground state.", "The crystal's relaxation began in space group I4/mmm with 9 atoms in the primitive cell, and ended within 0.03 Å of the higher symmetry of space group Fm-3m.", "The magnetic order is undecided, since the lowest states are too close to rank with confidence. The spins lie 7.9 Å or more apart and hardly couple, so they would be paramagnetic at all but the lowest temperatures.", "The gap depends on the order: in r²SCAN+U and on the same k-points, another state, with opposed spins and no net moment, has a gap that is 0.09 eV wider.", "An order of the f orbitals strains the crystal by up to 0.4% and shifts atoms by up to 0.01 Å, which is averaged out in the structure that is given."]}, "run_times": {"this_property": ["HSE06 single point with band energies, 2 runs (9 atoms, 3×3×3 k-mesh, bands at 7 k-points, spin-polarised): 4.1 to 10 min each on 16 vCPUs (AMD EPYC).", "PBEsol+U single point, 2 runs (9 atoms, 2×2×2 k-mesh, spin-polarised): 9 to 13 s each on 4 vCPUs (AMD EPYC).", "PBEsol+U search for the lowest filling of the orbitals (9 atoms, 2×2×2 k-mesh, spin-polarised, light settings): 89 s on 4 vCPUs (AMD EPYC).", "r²SCAN+U single point with independent-particle optics, 2 runs (9 atoms, 128 k-points, spin-polarised): 30 s (1 k-point for the optics, 32 empty bands) and 6.3 min (72 empty bands) on 16 vCPUs (AMD EPYC).", "Together these used 5.8 vCPU-hours."]}}